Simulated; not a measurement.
{"formula": "CaMg(CO3)2", "space_group": "R-3", "property": "relaxed structure and ground state", "method": {"name": "rev-vdW-DF2", "program": "VASP 6.6.1", "in_general": "The crystal is relaxed with density functional theory in VASP, a plane-wave PAW code, using rev-vdW-DF2, a nonlocal van der Waals functional, with spin. DFT starts from a learned potential's guess (PET-MAD or PET-OMat) where that lies near the starting structure, and from the starting structure too where the guess goes far. A few collinear magnetic orders are tried wherever a moment survives, and the relaxation keeps the starting symmetry unless such an order lowers it. All this is at 0 K, for perfectly ordered crystals, without zero-point energy, spin–orbit coupling or a Hubbard U. VASP gives the energies, forces and stresses, and our own optimiser moves the atoms and the cell, with the stress corrected for the finite cutoff."}, "structure": {"cell": {"a": 4.83, "c": 15.924}, "sites": [["Ca", "3a", 0, 0, 0], ["Mg", "3b", 0, 0, 0.5], ["C", "6c", 0, 0, 0.243], ["O", "18f", 0.0323, 0.2826, 0.244]], "relaxed_in": "rev-vdW-DF2", "starting_structure": "a measured one from the Crystallography Open Database", "before_relaxation": {"space_group": "R-3", "cell": {"a": 4.807, "c": 16.002}, "sites": [["Ca", "3a", 0, 0, 0], ["Mg", "3b", 0, 0, 0.5], ["C", "6c", 0, 0, 0.2429], ["O", "18f", 0.0354, 0.2834, 0.2439]]}}, "values": {"volume_Å3_per_atom": 10.73, "density_g_per_cm3": 2.85, "formation_energy_eV_per_atom": -2.294, "band_gap_eV": 5.08, "least_direct_gap_eV": 5.47, "magnetic_order": "none"}, "measured": ["Measured at 297 K: a = 4.807 Å and c = 16.002 Å (Reeder and Markgraf, American Mineralogist 71, 795, 1986; COD 9001004). The relaxed volume is 0.5% larger. In the measured cell, the relaxed fractional coordinates put every atom within 0.02 Å of its measured place."], "notes_on_the_results": {"notes": ["Relaxed CaMg(CO₃)₂: space group R-3, 10 atoms in the primitive cell, 10.73 Å³ per atom, 2.85 g/cm³", "Neighbours: Ca has 6 O at 2.37 Å [CaO₆ octahedron]. Mg has 6 O at 2.09 Å [MgO₆ octahedron]. C has 3 O at 1.29 Å. O has 1 C at 1.29 Å, 1 Mg at 2.09 Å and 1 Ca at 2.37 Å. The shortest Ca–Mg distance is 3.85 Å.", "Formation energy: −2.294 eV per atom, from fcc Ca (space group Fm-3m), hcp Mg (space group P6_3/mmc), graphite (space group P6_3/mmc) and O₂ molecules.", "Magnetism: no moments survive from a start with parallel spins.", "Band gap (rev-vdW-DF2): 5.08 eV, indirect, from a point near k = (0.56, −0.13, 0.56) to the zone-boundary point k = (0, 0, 1.5). The least direct gap is 5.47 eV, at the zone-boundary point k = (0, 0.5, 1). Here k is in the reciprocal axes of the conventional cell."]}, "run_times": {"this_calculation": ["VASP, rev-vdW-DF2 single point, 2 runs (10 atoms): 35 s (4×4×4 k-mesh, spin-polarised, light settings) and 52 s (196 k-points) on 16 vCPUs (AMD EPYC).", "The learned potential PET-OMat, finite-difference Hessian to precondition DFT's relaxation (10 atoms): 8 s on 4 vCPUs (Intel Xeon).", "VASP, rev-vdW-DF2 relaxation (10 atoms, 4×4×4 k-mesh, 3 steps): 78 s on 16 vCPUs (Intel Xeon).", "VASP, rev-vdW-DF2 single point with band energies (10 atoms, 98 k-points, bands at 266 k-points): 1.7 min on 16 vCPUs (AMD EPYC).", "Together these used 72 vCPU-minutes."]}}